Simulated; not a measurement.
{"series": "Core levels of the products of the adsorption of compounds of W on bare NiSi(010), in the setting Pnma, whose b is the shortest axis", "what_changes": "the ligands", "about": "These values are gathered from the members' own records, and the series may have further members that aren't given here. A pair of members is compared in the methods that have both. The methods disagree on it if two put it in opposite orders, each by more than any stated margin, and it's otherwise too close to tell if one is within that margin. Signs are counted likewise. A percentage is null where the mean size is within the margin. Agreement between methods doesn't show that they're right.", "quantities": [{"quantity": "W 4f7/2 binding energy from the Fermi level, in eV", "methods_and_checks": ["Plane-wave PAW DFT in VASP 6.6.1, as the difference of total energies with and without a core hole, corrected on a surface for the hole's periodic images. Each functional takes the same structure, which r²SCAN+rVV10 in our DFT code relaxed, mostly from a learned potential's proposal. Each element's binding energies are tied to one measured line, so the functionals' agreement on their size shows little, and it's their changes between members that test them. The runs have a frozen core, and on our test molecules r²SCAN's 2p shifts of Al, Si, P and S were on average 6 to 7% larger than all-electron PySCF's, by up to 0.6 eV, and some metals' were off by as large a share or more. A small shift whose initial- and final-state parts nearly cancel can be off by a larger one. A member with unlike atoms of an element gives the sort that its note names. Unless the quantity names an element, that atom can be of another element from one member to the next, as the one that binds comes first. Outside metals each face has its own zero, its vacuum level, so a change of binding energy between faces includes that of their potentials, and spectra wouldn't show it as it stands. Members can differ in their site and coverage, and their own records have the known errors."], "members": [{"member": "WOCl4", "note": "4f7/2 of W in Cl3OW, bonded to O and 3 Cl, and to Si of the surface; its sort is unchecked against measurements", "r²SCAN": 32.21, "RPBE": 32.16, "PBEsol": 32.15}, {"member": "WCl5", "note": "4f7/2 of W in Cl4W, bonded to 4 Cl, and to Si and Ni of the surface; its own record has a doubt; its sort is unchecked against measurements", "r²SCAN": 31.98, "RPBE": 31.88, "PBEsol": 31.86}, {"member": "WF6", "note": "4f7/2 of W in F5W, bonded to 5 F, and to Si of the surface; its sort is unchecked against measurements", "r²SCAN": 33.77, "RPBE": 33.67, "PBEsol": 33.64}, {"member": "WCl6", "note": "4f7/2 of W in Cl4W, bonded to 4 Cl, and to Si and 2 Ni of the surface; its sort is unchecked against measurements", "r²SCAN": 32.28, "RPBE": 32.21, "PBEsol": 32.2}], "agreement": {"margin": 0.1, "all methods": {"on_each_member's_sign": {"agree": 4, "disagree": 0}, "on_each_pair's_order": {"agree": 5, "disagree": 0, "too_close_to_tell": 1}}, "RPBE against r²SCAN": {"on_each_member's_sign": {"agree": 4, "disagree": 0}, "on_each_pair's_order": {"agree": 5, "disagree": 0, "too_close_to_tell": 1}, "mean_difference": -0.08, "mean_absolute_difference_as_percent_of_the_mean_size": 0.2, "mean_absolute_difference_in_changes_between_members_as_percent_of_their_mean_size": 3.3}, "PBEsol against r²SCAN": {"on_each_member's_sign": {"agree": 4, "disagree": 0}, "on_each_pair's_order": {"agree": 5, "disagree": 0, "too_close_to_tell": 1}, "mean_difference": -0.0975, "mean_absolute_difference_as_percent_of_the_mean_size": 0.3, "mean_absolute_difference_in_changes_between_members_as_percent_of_their_mean_size": 4.6}}}, {"quantity": "shift of the named atom's line from the free molecule's, in eV", "methods_and_checks": ["Plane-wave PAW DFT in VASP 6.6.1, as the difference of total energies with and without a core hole, corrected on a surface for the hole's periodic images. Each functional takes the same structure, which r²SCAN+rVV10 in our DFT code relaxed, mostly from a learned potential's proposal. Each element's binding energies are tied to one measured line, so the functionals' agreement on their size shows little, and it's their changes between members that test them. The runs have a frozen core, and on our test molecules r²SCAN's 2p shifts of Al, Si, P and S were on average 6 to 7% larger than all-electron PySCF's, by up to 0.6 eV, and some metals' were off by as large a share or more. A small shift whose initial- and final-state parts nearly cancel can be off by a larger one. A member with unlike atoms of an element gives the sort that its note names. Unless the quantity names an element, that atom can be of another element from one member to the next, as the one that binds comes first. Outside metals each face has its own zero, its vacuum level, so a change of binding energy between faces includes that of their potentials, and spectra wouldn't show it as it stands. Members can differ in their site and coverage, and their own records have the known errors."], "members": [{"member": "WOCl4", "note": "4f7/2 of W in Cl3OW, bonded to O and 3 Cl, and to Si of the surface; counted from free WOCl4's W bonded to O and 4 Cl; its sort is unchecked against measurements", "r²SCAN": -5.96, "RPBE": -5.72, "PBEsol": -5.53}, {"member": "WF6", "note": "4f7/2 of W in F5W, bonded to 5 F, and to Si of the surface; counted from free WF6's W bonded to 6 F; its sort is unchecked against measurements", "r²SCAN": -7.38, "RPBE": -6.97, "PBEsol": -6.81}, {"member": "WCl6", "note": "4f7/2 of W in Cl4W, bonded to 4 Cl, and to Si and 2 Ni of the surface; counted from free WCl6's W bonded to 6 Cl; its sort is unchecked against measurements", "r²SCAN": -6.17, "RPBE": -5.9, "PBEsol": -5.69}], "agreement": {"margin": 0.1, "all methods": {"on_each_member's_sign": {"agree": 3, "disagree": 0}, "on_each_pair's_order": {"agree": 3, "disagree": 0}}, "RPBE against r²SCAN": {"on_each_member's_sign": {"agree": 3, "disagree": 0}, "on_each_pair's_order": {"agree": 3, "disagree": 0}, "mean_difference": 0.307, "mean_absolute_difference_as_percent_of_the_mean_size": 4.7, "mean_absolute_difference_in_changes_between_members_as_percent_of_their_mean_size": 12.0}, "PBEsol against r²SCAN": {"on_each_member's_sign": {"agree": 3, "disagree": 0}, "on_each_pair's_order": {"agree": 3, "disagree": 0}, "mean_difference": 0.493, "mean_absolute_difference_as_percent_of_the_mean_size": 7.6, "mean_absolute_difference_in_changes_between_members_as_percent_of_their_mean_size": 9.9}}}, {"quantity": "Cl 2p3/2 binding energy from the Fermi level, in eV", "methods_and_checks": ["Plane-wave PAW DFT in VASP 6.6.1, as the difference of total energies with and without a core hole, corrected on a surface for the hole's periodic images. Each functional takes the same structure, which r²SCAN+rVV10 in our DFT code relaxed, mostly from a learned potential's proposal. Each element's binding energies are tied to one measured line, so the functionals' agreement on their size shows little, and it's their changes between members that test them. The runs have a frozen core, and on our test molecules r²SCAN's 2p shifts of Al, Si, P and S were on average 6 to 7% larger than all-electron PySCF's, by up to 0.6 eV, and some metals' were off by as large a share or more. A small shift whose initial- and final-state parts nearly cancel can be off by a larger one. A member with unlike atoms of an element gives the sort that its note names. Unless the quantity names an element, that atom can be of another element from one member to the next, as the one that binds comes first. Outside metals each face has its own zero, its vacuum level, so a change of binding energy between faces includes that of their potentials, and spectra wouldn't show it as it stands. Members can differ in their site and coverage, and their own records have the known errors."], "members": [{"member": "WOCl4", "note": "2p3/2 of Cl, bonded to Si of the surface; its sort is unchecked against measurements", "r²SCAN": 198.43, "RPBE": 198.46, "PBEsol": 198.48}, {"member": "WCl5", "note": "2p3/2 of Cl, bonded to Si of the surface; its sort is unchecked against measurements", "r²SCAN": 198.53, "RPBE": 198.55, "PBEsol": 198.59}, {"member": "WCl6", "note": "2p3/2 of Cl, bonded to Si of the surface; its sort is unchecked against measurements", "r²SCAN": 198.51, "RPBE": 198.53, "PBEsol": 198.56}], "agreement": {"margin": 0.1, "all methods": {"on_each_member's_sign": {"agree": 3, "disagree": 0}, "on_each_pair's_order": {"agree": 0, "disagree": 0, "too_close_to_tell": 3}}, "RPBE against r²SCAN": {"on_each_member's_sign": {"agree": 3, "disagree": 0}, "on_each_pair's_order": {"agree": 0, "disagree": 0, "too_close_to_tell": 3}, "mean_difference": 0.0233, "mean_absolute_difference_as_percent_of_the_mean_size": 0.0, "mean_absolute_difference_in_changes_between_members_as_percent_of_their_mean_size": null}, "PBEsol against r²SCAN": {"on_each_member's_sign": {"agree": 3, "disagree": 0}, "on_each_pair's_order": {"agree": 0, "disagree": 0, "too_close_to_tell": 3}, "mean_difference": 0.0533, "mean_absolute_difference_as_percent_of_the_mean_size": 0.0, "mean_absolute_difference_in_changes_between_members_as_percent_of_their_mean_size": null}}}, {"quantity": "shift from the substrate's own line, of a surface atom that the species has changed, in eV", "methods_and_checks": ["Plane-wave PAW DFT in VASP 6.6.1, as the difference of total energies with and without a core hole, corrected on a surface for the hole's periodic images. Each functional takes the same structure, which r²SCAN+rVV10 in our DFT code relaxed, mostly from a learned potential's proposal. Each element's binding energies are tied to one measured line, so the functionals' agreement on their size shows little, and it's their changes between members that test them. The runs have a frozen core, and on our test molecules r²SCAN's 2p shifts of Al, Si, P and S were on average 6 to 7% larger than all-electron PySCF's, by up to 0.6 eV, and some metals' were off by as large a share or more. A small shift whose initial- and final-state parts nearly cancel can be off by a larger one. A member with unlike atoms of an element gives the sort that its note names. Unless the quantity names an element, that atom can be of another element from one member to the next, as the one that binds comes first. Outside metals each face has its own zero, its vacuum level, so a change of binding energy between faces includes that of their potentials, and spectra wouldn't show it as it stands. Members can differ in their site and coverage, and their own records have the known errors."], "members": [{"member": "WOCl4", "note": "2p3/2 of surface Ni bonded to 4 Si, and to Cl of the species; its sort is unchecked against measurements", "r²SCAN": -0.93, "RPBE": -0.89, "PBEsol": -0.87}, {"member": "WCl5", "note": "2p3/2 of surface Ni bonded to 4 Si, and to Cl and W of the species; its sort is unchecked against measurements", "r²SCAN": -0.74, "RPBE": -0.7, "PBEsol": -0.67}, {"member": "WF6", "note": "2p3/2 of surface Si bonded to 4 Ni and Si, and to F of the species; its sort is unchecked against measurements", "r²SCAN": 0.46, "RPBE": 0.4, "PBEsol": 0.4}, {"member": "WCl6", "note": "2p3/2 of surface Ni bonded to 4 Si, and to Cl and W of the species; its sort is unchecked against measurements", "r²SCAN": -0.74, "RPBE": -0.7, "PBEsol": -0.67}], "agreement": {"margin": 0.1, "all methods": {"on_each_member's_sign": {"agree": 4, "disagree": 0}, "on_each_pair's_order": {"agree": 5, "disagree": 0, "too_close_to_tell": 1}}, "RPBE against r²SCAN": {"on_each_member's_sign": {"agree": 4, "disagree": 0}, "on_each_pair's_order": {"agree": 5, "disagree": 0, "too_close_to_tell": 1}, "mean_difference": 0.015, "mean_absolute_difference_as_percent_of_the_mean_size": 6.3, "mean_absolute_difference_in_changes_between_members_as_percent_of_their_mean_size": 7.2}, "PBEsol against r²SCAN": {"on_each_member's_sign": {"agree": 4, "disagree": 0}, "on_each_pair's_order": {"agree": 5, "disagree": 0, "too_close_to_tell": 1}, "mean_difference": 0.035, "mean_absolute_difference_as_percent_of_the_mean_size": 9.1, "mean_absolute_difference_in_changes_between_members_as_percent_of_their_mean_size": 9.6}}}]}